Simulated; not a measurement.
{"material": "HfO2 with La on 3.12% of the cation sites and V on 3.12% of the cation sites, stress-free", "series": ["HfO2 with 1 La on cation sites and 1 X on cation sites, in a cell of 32 formula units, stress-free: the element X changes", "Fluorite oxides with 1 La on cation sites and 1 V on cation sites, in a cell of 32 formula units, stress-free: the host changes", "HfO2 with 1 X on cation sites and 1 V on cation sites, in a cell of 32 formula units, stress-free: the element X changes", "HfO2 with n La on cation sites and n V on cation sites, in a cell of 32 formula units, stress-free: the number n changes"], "method": "Plane-wave PAW DFT in our DFT code, with static nuclei, in a neutral periodic cell of 32 formula units, Hf30LaVO64. Structures were searched with the learned potential PET-MAD, which also proposed the steps, and relaxed on r²SCAN+rVV10's forces at the k-point (¼, ¼, ¼). Values in r²SCAN, PBEsol and LDA are each relaxed again in that functional, on its own lattice, and HSE06's are single points on the r²SCAN+rVV10 structures. Energies, gaps and charges are taken on four k-points that include Γ, after a search for lower electronic states, which also tries spin in the main method, and in the others if the gap is narrow. A gap is between the last filled and the first empty level there, a defect's included. The smooth cutoff is centred at 570 eV, or 510 eV in HSE06. The cell's edges are free and its angles held, but for the monoclinic phase's own. The polar phase's long axis is a, its polar and spacer layers alternate along b, and its polar axis is c. Space groups are those of the pure oxides. Each phase was tested for a plateau by relaxing its atoms further, towards 0.001 eV/Å, and then its cell if they moved, and any fall of over 0.5 meV per formula unit was kept. The cations are in one fixed quasi-random arrangement. Coordinations are Hoppe's effective ones, with their weighted bond lengths. The search for the tetragonal phase leans against forms in which Hf and Zr lose their eighth bond, and of two searches for a sevenfold phase, one that keeps it whole is preferred to one that half collapses. Two cells' levels are lined up by the mean electrostatic potential at their O atoms. There is no vibrational, surface or interface energy.", "known_errors": ["The checks against measurements give mean differences, for r²SCAN+rVV10 unless another method is named. Our marks were set beforehand. A value's is in brackets, and changes between compositions or stresses have to be within 50% of their size, with 80% going the right way.", "The polar phase's lattice constants, against measured ones of HfO2 with Ce, Y or Zr and of ZrO2: 0.6% off on 16 values (mark 1%). This met our marks.", "The HSE06 gap, against a film of Hf0.5Zr0.5O2: 6% too high on 1 value (mark 10%). This met our marks.", "The tetragonal phase's energy over the monoclinic's at 0 K, against the heats of that change in hot HfO2 and ZrO2: 28% too high on 2 values (mark 30%); the change is 98% off. This missed our marks.", "Whether the dopants with which one lab found a high remanent polarisation (Y, La, Sr, Ba, Nd, Sm and Er) favour polar over monoclinic HfO2, at 6.25%, more than those with a low one (Al, Ga, In, Mg, Co and Ni): 42 of 42 pairs go the right way. This met our marks. The order within either group wasn't tested.", "Which way HfO2's phases move with more Y, Sr, Ba, Mg or Ce, against experiment: 5 of 6 go the right way. This met our marks. The wrong one is Mg's.", "Other dopants weren't checked, nor the effects of vacancies or strain.", "VASP's r²SCAN+rVV10 differs by 6% on 23 energies (of 36 meV per formula unit on average).", "In undoped crystals, on 33 energies (of 47 meV per formula unit on average), the differences from the RPA are 6% for r²SCAN+rVV10, 33% for r²SCAN, 13% for PBEsol, 35% for LDA and 50% for HSE06.", "A doped cell's stress-free phases are searched twice, the second time harder. So a lower form may remain.", "Another quasi-random arrangement of the dopants changed 84 energies between phases by 24% on average, and 28 meV per formula unit at most."], "doubts": ["Some of these results are doubtful; see the notes after them."], "energy_over_the_polar_phase_meV_per_formula_unit": {"monoclinic (P2₁/c)": {"r²SCAN+rVV10": -30.5, "r²SCAN": -45.0, "PBEsol": -47.3, "LDA": -39.1, "HSE06": -48.1, "methods_agree_on_the_sign": "yes"}, "antipolar orthorhombic (Pbca)": {"r²SCAN+rVV10": -16.1, "r²SCAN": -8.5, "PBEsol": -13.8, "LDA": -19.3, "HSE06": -2.0, "methods_agree_on_the_sign": "too close to tell"}, "tetragonal (P4₂/nmc)": {"r²SCAN+rVV10": 26.7, "r²SCAN": 26.1, "PBEsol": 23.7, "LDA": 22.7, "HSE06": 18.8, "methods_agree_on_the_sign": "yes"}, "non-polar orthorhombic (Pbcn)": {"r²SCAN+rVV10": 44.1, "r²SCAN": 4.5, "PBEsol": 42.6, "LDA": 93.6, "HSE06": -16.4, "methods_agree_on_the_sign": "no"}}, "lowest_of_these": {"r²SCAN+rVV10": "monoclinic", "r²SCAN": "monoclinic", "PBEsol": "monoclinic", "LDA": "monoclinic", "HSE06": "monoclinic"}, "r²SCAN+rVV10_over_the_polar_phase_in_two_other_quasi_random_arrangements_searched_once_meV_per_formula_unit": [{"monoclinic": -32.1, "antipolar": -11.8, "tetragonal": 21.5, "Pbcn": 30.8}, {"monoclinic": -34.1, "antipolar": -11.5, "tetragonal": 26.6, "Pbcn": 39.1}], "changes": {"from": "HfO2, stress-free", "the monoclinic (P2₁/c) phase's energy over the polar phase's, in meV per formula unit": {"r²SCAN+rVV10": 13.7, "r²SCAN": 16.7, "PBEsol": 13.5, "LDA": 10.5, "HSE06": 21.2, "methods_agree_on_the_sign": "yes"}, "the antipolar orthorhombic (Pbca) phase's energy over the polar phase's, in meV per formula unit": {"r²SCAN+rVV10": 3.7, "r²SCAN": 7.5, "PBEsol": 2.9, "LDA": -0.7, "HSE06": 11.4, "methods_agree_on_the_sign": "too close to tell"}, "the tetragonal (P4₂/nmc) phase's energy over the polar phase's, in meV per formula unit": {"r²SCAN+rVV10": -54.6, "r²SCAN": -56.6, "PBEsol": -51.6, "LDA": -45.6, "HSE06": -58.4, "methods_agree_on_the_sign": "yes"}, "the non-polar orthorhombic (Pbcn) phase's energy over the polar phase's, in meV per formula unit": {"r²SCAN+rVV10": -21.8, "r²SCAN": -15.9, "PBEsol": -20.0, "LDA": -29.4, "HSE06": -12.3, "methods_agree_on_the_sign": "yes"}, "the polar phase's gap, in eV": {"r²SCAN+rVV10": -3.12, "r²SCAN": -3.0, "PBEsol": -2.77, "LDA": -2.87, "HSE06": -3.11, "methods_agree_on_the_sign": "yes"}, "the polar phase's last filled and first empty levels, in eV": {"HSE06": [0.14, -2.98]}}, "phases": {"polar orthorhombic (Pca2₁)": {"search": "PET-MAD relaxed 51 starts, of which 51 kept this phase, and r²SCAN+rVV10 refined 2.", "r²SCAN+rVV10": {"a_b_c_A": [5.264, 5.032, 5.062], "volume_per_cation_site_A3": 33.52, "by_element": {"La": {"coordination": 6.8, "bond_A": 2.359, "bader_charge_e": 2.15}, "Hf": {"coordination": 6.6, "bond_A": 2.128, "bader_charge_e": 2.73}, "V": {"coordination": 4.8, "bond_A": 1.855, "bader_charge_e": 2.36}, "O": {"coordination": 3.3, "bond_A": 2.116, "bader_charge_e": -1.35}}, "mean_anion_shifts_from_fluorite_A": {"tetragonal_along_a": 0.367, "polar_along_c": 0.265, "antipolar_along_c": 0.276}, "rms_shift_from_the_pure_phase_A": 0.12}, "r²SCAN": {"a_b_c_A": [5.289, 5.044, 5.078]}, "PBEsol": {"a_b_c_A": [5.259, 5.031, 5.06]}, "LDA": {"a_b_c_A": [5.202, 4.99, 5.014]}, "gap_eV": {"r²SCAN+rVV10": 1.86, "r²SCAN": 1.98, "PBEsol": 1.61, "LDA": 1.5, "HSE06": 3.03}}, "monoclinic (P2₁/c)": {"search": "PET-MAD relaxed 51 starts, of which 51 kept this phase, and r²SCAN+rVV10 refined 2.", "r²SCAN+rVV10": {"a_b_c_A": [5.257, 5.099, 5.194], "angles_deg": [90.0, 90.0, 99.0], "volume_per_cation_site_A3": 34.39, "by_element": {"La": {"coordination": 6.7, "bond_A": 2.344, "bader_charge_e": 2.13}, "Hf": {"coordination": 6.7, "bond_A": 2.127, "bader_charge_e": 2.72}, "V": {"coordination": 4.2, "bond_A": 1.851, "bader_charge_e": 2.34}, "O": {"coordination": 3.3, "bond_A": 2.118, "bader_charge_e": -1.35}}}, "r²SCAN": {"a_b_c_A": [5.331, 5.131, 5.177], "angles_deg": [90.0, 90.0, 99.1]}, "PBEsol": {"a_b_c_A": [5.272, 5.106, 5.187], "angles_deg": [90.0, 90.0, 99.4]}, "LDA": {"a_b_c_A": [5.208, 5.057, 5.152], "angles_deg": [90.0, 90.0, 99.3]}, "gap_eV": {"r²SCAN+rVV10": 1.8, "r²SCAN": 1.91, "PBEsol": 1.55, "LDA": 1.56, "HSE06": 2.89}, "last_filled_and_first_empty_levels'_shifts_from_the_polar_phase_eV": {"HSE06": [-0.06, -0.19]}}, "antipolar orthorhombic (Pbca)": {"search": "PET-MAD relaxed 51 starts, of which 51 kept this phase, and r²SCAN+rVV10 refined 2.", "r²SCAN+rVV10": {"a_b_c_A": [5.224, 5.002, 5.06], "volume_per_cation_site_A3": 33.06, "by_element": {"La": {"coordination": 6.8, "bond_A": 2.367, "bader_charge_e": 2.15}, "Hf": {"coordination": 6.8, "bond_A": 2.133, "bader_charge_e": 2.73}, "V": {"coordination": 5.0, "bond_A": 1.907, "bader_charge_e": 2.34}, "O": {"coordination": 3.4, "bond_A": 2.123, "bader_charge_e": -1.35}}}, "r²SCAN": {"a_b_c_A": [5.236, 5.018, 5.077]}, "PBEsol": {"a_b_c_A": [5.223, 5.002, 5.058]}, "LDA": {"a_b_c_A": [5.18, 4.959, 5.011]}, "gap_eV": {"r²SCAN+rVV10": 1.87, "r²SCAN": 1.87, "PBEsol": 1.67, "LDA": 1.66, "HSE06": 3.0}, "last_filled_and_first_empty_levels'_shifts_from_the_polar_phase_eV": {"HSE06": [-0.1, -0.12]}}, "tetragonal (P4₂/nmc)": {"search": "PET-MAD relaxed 67 starts, of which 67 kept this phase, and r²SCAN+rVV10 refined 2.", "r²SCAN+rVV10": {"a_b_c_A": [5.216, 5.077, 5.069], "volume_per_cation_site_A3": 33.56, "by_element": {"La": {"coordination": 7.8, "bond_A": 2.411, "bader_charge_e": 2.15}, "Hf": {"coordination": 6.5, "bond_A": 2.129, "bader_charge_e": 2.73}, "V": {"coordination": 3.9, "bond_A": 1.73, "bader_charge_e": 2.31}, "O": {"coordination": 3.1, "bond_A": 2.109, "bader_charge_e": -1.35}}, "rms_shift_from_the_pure_phase_A": 0.28, "share_of_Hf_and_Zr_with_eight_bonds_of_those_that_vacancies_allow": 0.5}, "r²SCAN": {"a_b_c_A": [5.24, 5.09, 5.08]}, "PBEsol": {"a_b_c_A": [5.21, 5.077, 5.067]}, "LDA": {"a_b_c_A": [5.149, 5.033, 5.027]}, "gap_eV": {"r²SCAN+rVV10": 2.7, "r²SCAN": 2.67, "PBEsol": 2.37, "LDA": 2.37, "HSE06": 3.87}, "last_filled_and_first_empty_levels'_shifts_from_the_polar_phase_eV": {"HSE06": [-0.1, 0.74]}}, "non-polar orthorhombic (Pbcn)": {"search": "PET-MAD relaxed 51 starts, of which 51 kept this phase, and r²SCAN+rVV10 refined 2.", "r²SCAN+rVV10": {"a_b_c_A": [5.698, 4.922, 5.195], "volume_per_cation_site_A3": 36.43, "by_element": {"La": {"coordination": 6.1, "bond_A": 2.363, "bader_charge_e": 2.17}, "Hf": {"coordination": 5.8, "bond_A": 2.079, "bader_charge_e": 2.73}, "V": {"coordination": 4.8, "bond_A": 1.842, "bader_charge_e": 2.38}, "O": {"coordination": 2.8, "bond_A": 2.068, "bader_charge_e": -1.35}}}, "r²SCAN": {"a_b_c_A": [5.741, 4.92, 5.219]}, "PBEsol": {"a_b_c_A": [5.702, 4.923, 5.192]}, "LDA": {"a_b_c_A": [5.582, 4.918, 5.122]}, "gap_eV": {"r²SCAN+rVV10": 2.45, "r²SCAN": 2.45, "PBEsol": 2.22, "LDA": 2.24, "HSE06": 3.61}, "last_filled_and_first_empty_levels'_shifts_from_the_polar_phase_eV": {"HSE06": [-0.33, 0.26]}}}, "r²SCAN+rVV10_structure_of_the_polar_phase": {"cell_A": [[10.528, 0.0, 0.0], [0.0, 10.064, 0.0], [0.0, 0.0, 10.124]], "fractional_positions": {"La": "0.0091 0.0022 0.0016", "Hf": "0.0172 0.0092 0.5012; 0.9834 0.2452 0.2540; 0.9854 0.2426 0.7509; 0.0192 0.5089 0.0031; 0.0122 0.5108 0.5014; 0.9836 0.7426 0.2562; 0.9842 0.7378 0.7465; 0.2366 0.0129 0.2528; 0.2364 0.0047 0.7479; 0.2640 0.2408 0.9918; 0.2663 0.2392 0.5022; 0.2335 0.5088 0.7501; 0.2748 0.7391 0.9995; 0.2641 0.7400 0.4944; 0.5154 0.0096 0.9998; 0.5156 0.0056 0.4987; 0.4907 0.2443 0.2541; 0.4840 0.2412 0.7504; 0.5186 0.5107 0.9959; 0.5164 0.5052 0.4995; 0.4863 0.7447 0.2451; 0.4836 0.7412 0.7445; 0.7354 0.0122 0.2476; 0.7327 0.0092 0.7498; 0.7647 0.2467 0.0013; 0.7675 0.2411 0.5027; 0.7336 0.5113 0.2510; 0.7343 0.5087 0.7479; 0.7677 0.7385 0.9956; 0.7627 0.7447 0.5011", "V": "0.2209 0.5004 0.2616", "O": "0.1422 0.1601 0.1346; 0.1163 0.1480 0.3785; 0.1342 0.1429 0.6236; 0.1291 0.1561 0.8670; 0.0663 0.4196 0.1937; 0.1837 0.4132 0.4192; 0.0682 0.4091 0.6748; 0.1852 0.4129 0.9305; 0.1548 0.6312 0.1368; 0.1096 0.6445 0.3801; 0.1351 0.6433 0.6256; 0.1172 0.6439 0.8787; 0.0787 0.9042 0.2026; 0.1876 0.9148 0.4374; 0.0656 0.9098 0.6823; 0.1977 0.9023 0.9192; 0.3859 0.1253 0.1257; 0.3680 0.1074 0.3761; 0.3850 0.1071 0.6235; 0.3682 0.1045 0.8741; 0.3091 0.3794 0.1904; 0.4315 0.3401 0.4303; 0.3159 0.3409 0.6783; 0.4311 0.3429 0.9291; 0.4051 0.6250 0.1089; 0.3475 0.6030 0.3534; 0.3824 0.6043 0.6136; 0.3691 0.6056 0.8657; 0.3249 0.8535 0.1711; 0.4318 0.8371 0.4260; 0.3200 0.8388 0.6727; 0.4405 0.8411 0.9219; 0.6332 0.1484 0.1255; 0.6161 0.1448 0.3749; 0.6341 0.1443 0.6244; 0.6113 0.1442 0.8753; 0.5645 0.4110 0.1768; 0.6821 0.4068 0.4273; 0.5664 0.4091 0.6774; 0.6832 0.4098 0.9253; 0.6438 0.6444 0.1261; 0.6082 0.6421 0.3748; 0.6331 0.6433 0.6231; 0.6191 0.6466 0.8722; 0.5705 0.9125 0.1774; 0.6815 0.9095 0.4253; 0.5677 0.9091 0.6748; 0.6866 0.9136 0.9306; 0.8739 0.1213 0.1360; 0.8669 0.1065 0.3788; 0.8858 0.1061 0.6257; 0.8542 0.1214 0.8673; 0.8204 0.3526 0.1769; 0.9331 0.3425 0.4308; 0.8191 0.3429 0.6774; 0.9405 0.3382 0.9358; 0.8920 0.6134 0.1241; 0.8603 0.6088 0.3753; 0.8822 0.6059 0.6225; 0.8680 0.5914 0.8734; 0.8259 0.8511 0.1704; 0.9314 0.8404 0.4326; 0.8153 0.8406 0.6770; 0.9267 0.8200 0.9160"}}, "notes_on_the_results": {"doubts": ["The cell that is listed as tetragonal is so only on average. It has distorted with the cell's own period, and only 50% of the Hf and Zr that could have eight bonds keep them. An undistorted tetragonal phase would lie higher."]}, "run_times": ["one phase's search with PET-MAD, and its r²SCAN+rVV10 relaxations in our DFT code, 20 runs (96 atoms): 173 to 1,193 s each on 8 vCPUs (AMD EPYC, AMD EPYC 9755, Intel Xeon).", "tighter r²SCAN+rVV10 relaxations of the phases in our DFT code, 15 runs (96 atoms): 70 to 304 s each on 8 vCPUs (AMD EPYC 9755).", "r²SCAN+rVV10 single points in our DFT code, with a search for lower electronic states and Bader charges (96 atoms): 2,700 s on 8 vCPUs (AMD EPYC 9755).", "the phases, bands and saddle relaxed again in r²SCAN, in our DFT code, with steps from PET-MAD (96 atoms): 2,559 s on 8 vCPUs (AMD EPYC 9755).", "tighter r²SCAN relaxations of the phases in our DFT code (96 atoms): 372 s on 8 vCPUs (AMD EPYC 9755).", "r²SCAN single points in our DFT code, with a search for lower electronic states (96 atoms): 1,262 s on 8 vCPUs (AMD EPYC 9755).", "the phases, bands and saddle relaxed again in PBEsol, in our DFT code, with steps from PET-MAD (96 atoms): 1,870 s on 8 vCPUs (AMD EPYC 9755).", "tighter PBEsol relaxations of the phases in our DFT code (96 atoms): 358 s on 8 vCPUs (AMD EPYC 9755).", "PBEsol single points in our DFT code, with a search for lower electronic states (96 atoms): 257 s on 8 vCPUs (AMD EPYC 9755).", "the phases, bands and saddle relaxed again in LDA, in our DFT code, with steps from PET-MAD (96 atoms): 1,901 s on 8 vCPUs (AMD EPYC 9755).", "tighter LDA relaxations of the phases in our DFT code (96 atoms): 262 s on 8 vCPUs (AMD EPYC 9755).", "LDA single points in our DFT code, with a search for lower electronic states (96 atoms): 252 s on 8 vCPUs (AMD EPYC 9755).", "HSE06 single points in our DFT code, with a search for lower electronic states, 2 runs (96 atoms): 87 to 101 s each on one H100.", "r²SCAN+rVV10 single points in our DFT code, with a search for lower electronic states, 3 runs (96 atoms): 289 to 368 s each on 8 vCPUs (AMD EPYC 9755)."]}